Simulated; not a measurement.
{"formula": "GdAl2", "space_group": "Fd-3m", "property": "relaxed structure and ground state", "method": {"name": "B3LYP", "program": "dft", "in_general": "The crystal is relaxed with density functional theory in a plane-wave PAW code, using B3LYP, a hybrid functional that was fitted to molecules, with a fifth of exact exchange, with spin. DFT starts from a learned potential's guess (PET-MAD or PET-OMat) where that lies near the starting structure, and from the starting structure too where the guess goes far. A few collinear magnetic orders are tried wherever a moment survives, and the relaxation keeps the starting symmetry unless such an order lowers it. All this is at 0 K, for perfectly ordered crystals, without zero-point energy, spin–orbit coupling, a Hubbard U or long-range dispersion forces. Here r²SCAN relaxes each crystal first and searches its magnetic orders. B3LYP then relaxes it again on a coarser k-mesh, and its energy is corrected to the usual mesh by the change that r²SCAN shows between the two. In HSE06, where we tested it, that leaves an error of about 2 meV per atom in an insulator, and up to 20 in a metal. Where both functionals give a crystal no moments and a gap of over 0.15 eV, and r²SCAN shows that the coarser mesh displaces its structure, that is corrected in the same way."}, "notes": ["B3LYP began from r²SCAN's result, and ran on a coarser k-mesh. Its energy is corrected to the usual mesh by the change that r²SCAN shows between the two, which in a metal leaves it uncertain by 5 to 20 meV per atom."], "values": {"volume_Å3_per_atom": 21.09, "density_g_per_cm3": 5.54, "formation_energy_eV_per_atom": -0.583, "band_gap_eV": 0.0, "magnetic_order": "ferromagnetic", "net_spin_moment_μB_per_formula_unit": 7.3, "largest_atomic_spin_moment_μB": 7.22}, "structure": {"origin_choice": 2, "cell": {"a": 7.97}, "sites": [["Gd", "8a", 0.125, 0.125, 0.125], ["Al", "16d", 0.5, 0.5, 0.5]], "relaxed_in": "B3LYP", "starting_structure": "a calculated one from the Materials Project", "before_relaxation": {"space_group": "Fd-3m", "origin_choice": 2, "cell": {"a": 7.884}, "sites": [["Gd", "8a", 0.125, 0.125, 0.125], ["Al", "16d", 0.5, 0.5, 0.5]]}}, "notes_on_the_results": {"notes": ["Relaxed GdAl₂: space group Fd-3m, 6 atoms in the primitive cell, 21.09 Å³ per atom, 5.54 g/cm³", "Neighbours: Gd has 12 Al at 3.30 Å and 4 Gd at 3.45 Å. Al has 6 Al at 2.82 Å and 6 Gd at 3.30 Å [icosahedron].", "Formation energy: −0.583 eV per atom, from ferromagnetic hcp Gd (space group P6_3/mmc) and fcc Al (space group Fm-3m).", "Magnetism: ferromagnetic, with a net moment of 7.30 μB per formula unit (μ₀M = 1.344 T). The moments within atomic spheres, whose radii are about 0.4 of each atom's shortest bond and so grow with it, are Gd 7.22, Al −0.03 μB. r²SCAN searched the magnetic orders from six collinear starts, and its best with opposed spins was then relaxed in B3LYP too. In B3LYP that lies 10.1 meV per Gd above parallel spins, give or take 60 on these k-meshes, which is too little to rank them. In r²SCAN itself, the best order with opposed spins lies 21 meV per Gd above parallel spins.", "r²SCAN had relaxed the crystal to 20.46 Å³ per atom.", "Band gap (B3LYP): none, so it is a metal."]}, "run_times": {"this_calculation": ["r²SCAN single point, 10 runs (spin-polarised): from 8 s (6 atoms, 128 k-points) to 21 s (6 atoms, 1,024 k-points) on 4 vCPUs (AMD EPYC), summing to 1.9 min.", "r²SCAN single point, 7 runs (spin-polarised): from 4 s (12 atoms, 256 k-points, light settings) to 34 s (24 atoms, 256 k-points) on 16 vCPUs, summing to 79 s.", "r²SCAN relaxation (6 atoms, 7×7×7 k-mesh, spin-polarised, 4 steps): 17 s on 4 vCPUs (AMD EPYC).", "r²SCAN relaxation, 2 runs (spin-polarised): 8 s (12 atoms, 196 k-points, 5 steps) and 18 s (24 atoms, 90 k-points, 4 steps) on 16 vCPUs (AMD EPYC).", "B3LYP single point, 4 runs (spin-polarised): from 52 s (6 atoms, 128 k-points) to 3.6 min (12 atoms, 64 k-points) on 16 vCPUs, summing to 8.2 min.", "PBEsol+U single point, 4 runs (spin-polarised): from 7 s (6 atoms, 3×3×3 k-mesh) to 9 s (12 atoms, 16 k-points) on 4 vCPUs (AMD EPYC), summing to 32 s.", "PBEsol+U search for the lowest filling of the orbitals, 2 runs (spin-polarised, light settings): 5 s (6 atoms, 3×3×3 k-mesh) and 23 s (12 atoms, 16 k-points) on 4 vCPUs (AMD EPYC).", "B3LYP relaxation, 2 runs (spin-polarised): 69 s (6 atoms, 128 k-points, 4 steps) and 6.9 min (12 atoms, 64 k-points, 5 steps) on 16 vCPUs (AMD EPYC).", "Together these used 5.0 vCPU-hours."]}}